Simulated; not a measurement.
{"formula": "Sr3(BO3)2", "space_group": "C2/m", "property": "relaxed structure and formation energy", "method": {"name": "r²SCAN", "program": "dft", "known_error": "On oxides and halides in our tests, it missed measured formation enthalpies by 0.07 eV per atom and volumes by 1% on average. Its competing phases and elements may have used any of our builds. Put on one zero, their energies agreed within 0.13 meV per atom in nine of ten, but about one magnetic run in fifty ended in another state."}, "notes": ["A learned potential took the relaxation's first steps, and DFT finished it. No distortion of lower symmetry was looked for, except any that an order of spins or orbitals brings, so the crystal may be unstable against one.", "The hull is built from a list of measured and predicted phases of these elements, in the same method. Most of those were relaxed by a learned potential and then loosely by DFT, which in a few left the potential's cell as it was.", "A label such as Sr1 counts that element's sites, in the structure's order.", "The formation energy is relative to fcc Sr (ferromagnetic in r²SCAN, unlike the real metal; the moments lower that metal by about 8 meV per Sr atom), α-rhombohedral B and O₂ molecules.", "The gap in r²SCAN is typically 20 to 30% too narrow, by our tests."], "structure": {"cell": {"a": 9.353, "b": 5.327, "c": 6.67, "beta": 118}, "sites": [["Sr", "2a", 0, 0, 0], ["Sr", "4i", 0.2002, 0, 0.6754], ["B", "4i", 0.4618, 0, 0.2626], ["O", "4i", 0.296, 0, 0.1441], ["O", "8j", 0.049, 0.277, 0.3173]], "relaxed_in": "r²SCAN", "before_relaxation": {"source": "a calculated one from the Alexandria database", "space_group": "C2/m", "cell": {"a": 9.444, "b": 5.382, "c": 6.755, "beta": 118.1}, "sites": [["Sr", "2a", 0, 0, 0], ["Sr", "4i", 0.2007, 0, 0.6735], ["B", "4i", 0.4611, 0, 0.2615], ["O", "4i", 0.2956, 0, 0.1444], ["O", "8j", 0.0486, 0.2775, 0.3157]]}}, "values": {"formation_energy_eV_per_atom": -3.048, "energy_above_hull_meV_per_atom": 49, "cohesive_energy_eV_per_atom": 6.21, "band_gap_eV": 4.04, "gap_is_direct": true, "least_direct_gap_eV": 4.04, "density_g_per_cm3": 4.31, "volume_Å3_per_atom": 13.34, "magnetic_order": "none", "dimensions_of_bonding": 3, "is_polar": false, "nearest_neighbours_Å": {"B–O": 1.37, "Sr–O": 2.44}, "neighbours": {"Sr1": "6 O (4 at 2.44 and 2 at 2.47 Å) [SrO₆ octahedron, angles 74 to 106°]", "Sr2": "9 O at 2.59 to 2.92 Å", "B": "3 O (1 at 1.37 and 2 at 1.39 Å)", "O1": "1 B at 1.37 Å and 4 Sr (1 at 2.47, 1 at 2.82 and 2 at 2.92 Å)", "O2": "1 B at 1.39 Å and 4 Sr at 2.44 to 2.78 Å"}, "shortest_distances_of_other_pairs_Å": {"Sr–B": 2.99, "Sr–Sr": 3.36}, "lowest_mixture_of_other_formulas": [{"formula": "Sr2B2O5", "space_group": "P2_1/c", "share_of_atoms": 0.818, "formation_energy_eV_per_atom": -3.026, "structure_is_from": "the Materials Project"}, {"formula": "SrO", "space_group": "Fm-3m", "share_of_atoms": 0.182, "formation_energy_eV_per_atom": -2.976, "structure_is_from": "the Materials Project"}], "energy_above_that_mixture_meV_per_atom": -32}, "measured": ["Measured on Sr3B2O6 (R-3c): volume 13.48 Å³/atom (diffraction)."], "notes_on_the_results": {"notes": ["Through its 6 O, Sr1 shares faces with 2 Sr, edges with 6 Sr, and corners with 6 B. Through its 9 O, Sr2 shares faces with 2 Sr, edges with 7 Sr and 3 B, and corners with 6 Sr and 3 B. Through its 3 O, B shares edges with 3 Sr, and corners with 6 Sr.", "The crystal lies 49 meV per atom above another structure of this formula, a measured one (COD 1100067) in space group R-3c. That structure has a formation energy of −3.097 eV per atom and 13.5 Å³ per atom, and is listed with 22 atoms in its primitive cell. On its own mesh of k-points, that structure's gap is 5.2 eV in r²SCAN.", "No moments survive from a start with parallel spins.", "The band gap is direct, at Γ."]}, "run_times": {"relaxation_and_ground_state": ["The learned potential PET-MAD, first guess at the structure, which DFT may not use (11 atoms): 12 s on 4 vCPUs (AMD EPYC).", "r²SCAN single point, 2 runs (11 atoms): 9 s (60 k-points, spin-polarised) and 15 s (240 k-points) on 4 vCPUs (AMD EPYC).", "r²SCAN relaxation (11 atoms, 60 k-points, 6 steps): 11 s on 4 vCPUs (AMD EPYC).", "r²SCAN single point with band energies, 2 runs (11 atoms, 60 k-points): 7 s (bands at 5 k-points) and 14 s (bands at 114 k-points) on 4 vCPUs (AMD EPYC).", "Together these used 4.5 vCPU-minutes."]}}